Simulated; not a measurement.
{"formula": "MnCu3Au4", "space_group": "Pmma", "property": "magnetic ground state among collinear orders", "method": {"name": "r²SCAN", "program": "dft", "known_error": "On metals of V to Ni other than oxides and halides in our tests, it told rightly whether a magnet has a net moment or is an antiferromagnet in 82 of 96, made strong magnets' net moments 14% too large on average, and gave moments to 13 of 22 that have no magnetic order. Its competing phases and elements may have used any of our builds. Put on one zero, their energies agreed within 0.13 meV per atom in nine of ten, but about one magnetic run in fifty ended in another state."}, "notes": ["The moments are spins alone, and a site's is that within a sphere whose radius is about 0.4 of its atom's shortest bond.", "A label such as Au1 counts that element's sites, in the structure's order.", "The values with spin–orbit coupling rest on a further run, with no atom moved and the spins started along c. All the others leave it out.", "Moments that are too large can reverse the polarisation's sign, as they do in iron.", "In our tests r²SCAN made most magnetic metals' net moments too large, a few by over half. A weak moment can be several times too large, and even a large one may not be real."], "caution": "Some of these results are doubtful; see the notes after them.", "values": {"magnetic_order": "ferromagnetic", "kind_of_order_is_decided_in_this_method": false, "net_moment_μB_per_formula_unit": 4.31, "magnetisation_T": 0.42, "site_moments_μB": {"Mn": 4.15, "Au1": 0.03, "Au2": 0.03}, "spin_polarisation_at_fermi_level_percent": -1, "with_spin_orbit": {"sizes_of_spin_moments_μB": {"Mn": 4.16}, "net_spin_moment_μB_per_formula_unit": 4.45}, "without_it_on_the_same_k_points": {"sizes_of_spin_moments_μB": {"Mn": 4.18}, "net_spin_moment_μB_per_formula_unit": 4.48}, "list_of_orders": [{"order": "spins opposed in none of the Mn–Mn pairs at 4.51 Å and half at 4.64 Å", "energy_meV_per_magnetic_atom": -3.9}, {"order": "parallel spins", "energy_meV_per_magnetic_atom": 0}, {"order": "spins opposed in none of the Mn–Mn pairs at 4.51 Å and all at 4.64 Å", "energy_meV_per_magnetic_atom": 7.8}, {"order": "spins opposed in all of the Mn–Mn pairs at 4.51 Å and none at 4.64 Å", "energy_meV_per_magnetic_atom": 11.7}]}, "structure": {"cell": {"a": 9.019, "b": 5.757, "c": 4.62}, "sites": [["Mn", "2a", 0, 0, 0], ["Cu", "2b", 0, 0.5, 0], ["Cu", "2e", 0.25, 0, 0.3884], ["Cu", "2f", 0.25, 0.5, 0.3865], ["Au", "4h", 0, 0.254, 0.5], ["Au", "4k", 0.25, 0.2539, 0.8952]], "relaxed_in": "r²SCAN", "starting_structure": "a calculated one from the Alexandria database"}, "ground_state": {"method": "r²SCAN", "program": "dft", "energy_above_hull_meV_per_atom": 20}, "notes_on_the_results": {"notes": ["By their coarse meshes of k-points, the list's energies can be several meV off.", "The polarisation is averaged over about 0.1 eV, and is negative since it favours the minority spin.", "The magnetic order is undecided, since the lowest states are too close to rank with confidence. One of them has opposed spins and no net moment, and the values are for another.", "This is the lowest state found from 13 collinear starts. The list's distances and energies, per Mn, are from rougher runs with fewer k-points, on the structure relaxed from parallel spins. With the two compared states relaxed and with the full k-points, the best other state (spins opposed in none of the pairs at 4.51 Å and all at 4.64 Å) lies 2.7 meV per Mn higher. The list leaves out further states, from +21 up."]}}